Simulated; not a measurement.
{"formula": "Ti5Si3", "space_group": "P6_3/mcm", "property": "dilute substitutional solute", "of": {"solute": "Mg"}, "method": {"name": "r²SCAN supercell, relaxed in a fixed cell and corrected for its strain", "program": "dft", "known_error": "In pure non-magnetic metals, plain r²SCAN missed 22 measured heats of solution by 0.13 eV on average and up to 0.5, 32 changes of volume by 0.6 Å³ and up to 3.8, with transition metals' the worst, and 18 bindings with a vacancy by 0.07 eV and up to 0.2, and all three heats at saturation were 0.3 to 0.7 eV too high; no compound was checked."}, "notes": ["One atom of Mg took the place of one of Ti or Si in a supercell of 96 atoms that repeats every 10.2 Å, and the atoms were relaxed in the fixed cell. Each of three unlike sites was calculated.", "No site between the atoms was calculated. Each relaxation kept its starting symmetry, so a lower form with less would have been missed. Zero-point motion and the entropy of vibrations are left out.", "An element's sites are numbered in the order in which the structure lists them."], "structure": {"cell": {"a": 7.445, "c": 5.112}, "sites": [["Ti", "4d", "1/3", "2/3", 0], ["Ti", "6g", 0.2506, 0, 0.25], ["Si", "6g", 0.6081, 0, 0.25]], "relaxed_in": "r²SCAN", "starting_structure": "a measured one from the Crystallography Open Database"}, "values": {"replaces": "Ti", "site": ["Ti", "6g", 0.2506, 0, 0.25], "heat_of_solution_from_its_element_eV": 0.72, "chemical_potential_of_the_replaced_atom_for_that_heat_from_its_element_eV": -0.71, "heat_of_solution_at_saturation_eV": 0.72, "change_of_volume_Å3_per_solute_atom": 3.1}, "ground_state": {"method": "r²SCAN", "program": "dft", "energy_above_hull_meV_per_atom": 0, "magnetic_order": "none"}, "notes_on_the_results": {"notes": ["Its heat of solution on Ti2 is 0.72 eV, counted from hcp Mg (space group P6_3/mmc). That is for the growth of the host that favours the solute most, with a chemical potential, counted from the element at 0 K, of −0.71 eV for Ti, in equilibrium with solid Ti₅Si₄ from the Materials Project. It would be 1.17 eV on Ti1 and 1.49 eV on Si, in the growth that favours each. None of the compounds of Mg that were calculated would form first in that growth, so the heat at saturation is the same. The higher that is, the less dissolves.", "Relaxing moves the nearest atoms: 5 Si by 0.06 Å outwards on average. By the cell's stress and the host's bulk modulus, each atom of Mg would swell the crystal by 3.1 Å³, or 20% of a mean atom's volume. No moment was put on the solute."]}, "run_times": {"this_property": ["Choice of a supercell: 2 s on 16 vCPUs (Intel Xeon).", "r²SCAN single point, 8 runs: from 11 s (16 atoms, 900 k-points) to 6.1 min (96 atoms, 3×3×3 k-mesh, spin-polarised) on 16 vCPUs, summing to 22 min.", "r²SCAN single point (96 atoms, 150 k-points, spin-polarised): 45 min on 32 vCPUs (Intel Xeon).", "r²SCAN relaxation in a fixed cell, 7 runs (96 atoms, 3×3×3 k-mesh): from 1.8 min (4 steps) to 8.8 min (spin-polarised, 3 steps) on 16 vCPUs, summing to 22 min.", "Together these used 36 vCPU-hours.", "Its runs, timed or not, include those on the perfect crystal, but not any shared ones behind its elements' energies and its competing phases."]}}